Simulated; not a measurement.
{"material": "amorphous SiO₂/largely crystalline HfO₂ with an oxide layer of 50% In and 50% La, at 10.9×10¹⁴ cations/cm²", "family": "thinner and thicker dipole layers between amorphous silica and largely crystalline hafnia", "design": {"dopant": "In", "codopant": "La", "share": 50, "cations": 12}, "added_cations_1e14_per_cm2": {"In": 5.44, "La": 5.44}, "method": "Learned potentials made this structure. NEP89 quenched the two films, and PET-MAD relaxed them, and then, with every mass set to 25 u, melted the middle of the stack at 5000 K, held it at 3200 K for 4.5 ps, cooled it to 1400 K in 9 ps and then to 100 K, and relaxed it. r²SCAN at 500 eV (PAW, Γ point, dipole correction) then relaxed it for up to 12 steps, towards 0.12 eV/Å. Atoms tagged 0 stayed where the potentials put them, and those tagged 2 moved as one body. The undoped stacks' and crystalline oxides' values were calculated beforehand in the DFT code, with the same PAW files. A threshold shift is the vacuum step of a blank, which is the same stack with a layer of HfO₂, less this stack's. The blank's layer has as many cations as this one. What HSE06 adds to the blank is taken from a blank with eight. No cell was tested for whether bonds still join the silica to the hafnia.", "check_against_measurements": "At this dose the method failed its check. With La, Al and Y, mean shifts from the blank were 0.37 V off, where predicting no shift gives 0.29, though the three came out in the measured order. From the stack with no layer, which wasn't the check's zero, they were 0.20 V off. The measured values were interpolated or scaled from other doses, and the other elements and quantities are unchecked at this one. No measured shift was compared for In. Measured with La alone, in other stacks: −55 mV for each 10¹⁴/cm² (Suarez-Segovia et al., IEEE Electron Device Letters), and −0.35 V from a cap of unknown dose (Sato et al., VLSI Symposium 2008).", "limits": "There is no silicon channel, gate metal or fixed charge, and the layer was put at the interface by hand. The potentials have no explicit long-range electrostatics. PET-MAD's energies favour large dipoles more than r²SCAN's do, so it probably exaggerates differences between layers. The slab's free faces can set its gap. The melt's height is fixed by an assumed volume for each oxide, which the added thickness mostly repeats.", "note": "This is one small glass. Its step scatters from glass to glass by 0.6 to 1.2 V, depending on the layer, so only the mean of many is a prediction. A state's shares are as the DFT code divides it among the atoms, and another division would give other shares.", "zero_of_the_shifts": "The blank only adds HfO₂ to HfO₂, which should shift nothing, yet its vacuum step lies 0.41 ± 0.05 V from that of the stack with no layer, for an unknown cause. So the zero of these shifts is unsure by about that much, and those from the blank were mostly more negative than the measured ones.", "threshold_shift_of_all_cells_V": {"mean": -0.712, "standard_error": 0.066, "cells": 126, "mean_from_the_stack_with_no_layer": -0.309}, "r2SCAN": {"vacuum_step_hafnia_less_silica_eV": -0.732, "slab_gap_eV": 3.523, "highest_filled_state_shares": {"Si": 0.0, "O": 0.94, "Hf": 0.04, "In": 0.01, "La": 0.0}, "lowest_empty_state_shares": {"Si": 0.02, "O": 0.51, "Hf": 0.06, "In": 0.35, "La": 0.06}, "threshold_shift_V": -0.722, "largest_force_left_eV_per_angstrom": 0.832, "dopants": {"In": {"effective_coordination_number": 5.04, "oxygen_bond_angstrom": 2.13, "share_of_its_oxygens_on_Si": 0.24, "share_of_its_oxygens_on_Hf": 0.66}, "La": {"effective_coordination_number": 5.34, "oxygen_bond_angstrom": 2.448, "share_of_its_oxygens_on_Si": 0.48, "share_of_its_oxygens_on_Hf": 0.48}}, "Si_O_Si_bridges": 40, "oxygens_on_one_Si": 16, "O_O_bonds": 0}, "structure_from_the_learned_potentials": {"cell_angstrom": [10.5, 10.5, 31.0], "elements": "Si O O O O Si O Si O O O O O O O O Si O O O O Si Si O Si Si Si Si O O O O O O O O O Si O O O Si Si O O O Si O Si Si Si Si O O Si O O O O O O O Si Si O O Si Si O Si O O O O O O O Hf O O O O O O Hf Hf Hf Hf Hf Hf Hf O O Hf Hf Hf Hf Hf Hf Hf Hf Hf Hf O O O O O Hf O O O Hf O O Hf O O O O O O O O O O O O O Hf O O Hf O O O O O Hf O O O O O O O O In O O La In O La O O In In O La O In O La La La O In O O O O O O", "tags": "000001100110010111111111100010001000000110111110011101001001010011111110221112121112121112222121111112212212211121221112221222122211222211122112111111111111111111111111111111", "positions_angstrom": [[9.438, 1.567, 7.517], [3.667, 6.087, 7.677], [10.252, 8.343, 5.897], [7.912, 2.169, 7.67], [0.241, 3.894, 8.799], [0.766, 6.942, 11.665], [3.055, 5.128, 14.524], [0.986, 3.529, 7.425], [6.335, 0.138, 7.432], [6.763, 7.76, 15.295], [5.156, 1.301, 11.85], [3.45, 8.221, 9.2], [4.907, 9.695, 5.54], [1.123, 2.009, 10.927], [9.073, 8.654, 8.396], [0.014, 6.581, 13.087], [9.737, 6.323, 16.912], [5.62, 5.604, 14.746], [0.884, 5.582, 10.747], [5.592, 9.496, 10.437], [2.196, 7.575, 11.896], [6.084, 7.954, 10.768], [4.487, 4.38, 14.674], [10.267, 7.939, 10.82], [10.184, 4.952, 9.865], [6.342, 1.71, 7.787], [2.511, 9.424, 8.61], [1.383, 8.343, 6.1], [8.743, 9.816, 13.358], [2.467, 2.821, 7.548], [5.47, 8.047, 7.48], [5.261, 2.635, 6.971], [4.496, 7.336, 16.496], [9.355, 0.16, 6.737], [1.267, 4.969, 6.751], [10.402, 2.577, 6.661], [9.43, 6.233, 9.137], [3.481, 10.419, 5.952], [10.253, 1.352, 8.911], [1.754, 10.266, 9.734], [5.462, 6.821, 9.741], [2.72, 5.62, 6.43], [5.88, 6.597, 16.041], [9.208, 4.12, 10.904], [5.923, 1.582, 9.384], [5.811, 7.476, 12.279], [9.378, 3.494, 12.408], [7.583, 8.795, 6.152], [6.082, 9.27, 6.617], [1.551, 2.292, 12.45], [6.015, 0.577, 10.676], [9.117, 7.711, 9.707], [2.229, 6.995, 5.667], [7.526, 0.416, 11.174], [9.071, 9.065, 6.808], [2.196, 9.582, 5.382], [0.771, 5.846, 16.477], [1.453, 8.596, 7.706], [3.56, 4.339, 5.764], [7.73, 7.81, 10.582], [3.37, 10.364, 7.592], [10.042, 10.495, 11.176], [4.518, 7.212, 8.489], [3.714, 2.834, 6.451], [8.95, 1.956, 12.595], [0.2, 3.218, 15.729], [8.805, 0.379, 12.15], [4.409, 2.229, 12.941], [6.418, 5.732, 17.272], [0.532, 0.734, 10.162], [0.505, 3.523, 12.866], [3.457, 1.497, 5.521], [0.42, 10.003, 23.592], [3.925, 2.229, 23.8], [2.028, 6.056, 21.786], [0.61, 8.842, 19.959], [5.609, 1.004, 21.712], [7.423, 0.757, 25.181], [9.328, 0.903, 21.528], [7.419, 10.003, 23.594], [9.792, 7.721, 17.746], [4.409, 6.564, 20.679], [2.183, 0.864, 21.3], [5.671, 7.164, 25.612], [9.271, 2.396, 20.16], [3.923, 0.755, 25.179], [0.203, 1.906, 17.111], [7.459, 10.203, 21.462], [0.496, 4.796, 21.563], [2.171, 8.594, 24.076], [9.172, 3.347, 24.096], [9.17, 4.721, 25.565], [2.173, 1.907, 25.616], [4.444, 2.061, 17.421], [5.672, 8.594, 24.076], [0.464, 10.169, 21.463], [2.654, 0.118, 14.806], [5.823, 2.522, 20.348], [7.317, 3.919, 17.889], [3.749, 4.927, 21.483], [3.982, 10.294, 21.465], [7.421, 6.013, 25.191], [3.921, 6.014, 25.19], [5.729, 8.98, 21.791], [9.171, 7.162, 25.611], [5.67, 9.968, 25.543], [3.061, 4.256, 19.723], [2.169, 4.721, 25.565], [5.673, 3.346, 24.097], [1.793, 8.746, 14.914], [3.688, 9.275, 19.738], [3.793, 0.233, 16.704], [0.421, 6.013, 25.189], [6.26, 9.523, 17.579], [3.92, 4.754, 23.611], [0.422, 0.757, 25.179], [6.469, 1.995, 17.119], [4.127, 1.569, 19.529], [1.204, 0.36, 16.249], [0.42, 4.755, 23.61], [5.671, 4.722, 25.565], [7.422, 4.755, 23.61], [2.244, 8.96, 22.041], [0.422, 2.232, 23.801], [9.174, 9.966, 25.544], [2.17, 7.163, 25.61], [7.386, 1.269, 19.947], [3.922, 7.477, 23.794], [0.421, 7.476, 23.793], [9.172, 8.592, 24.076], [7.805, 9.327, 19.653], [9.215, 3.605, 21.956], [2.174, 3.346, 24.096], [9.173, 1.906, 25.618], [7.421, 7.476, 23.793], [7.424, 2.231, 23.802], [9.72, 6.171, 21.083], [7.607, 3.773, 19.908], [2.122, 2.418, 19.916], [5.674, 1.906, 25.618], [2.173, 9.968, 25.545], [2.187, 3.444, 21.957], [8.92, 2.489, 18.098], [3.917, 10.002, 23.591], [8.72, 4.5, 13.479], [8.938, 5.132, 17.62], [1.458, 1.012, 13.422], [2.48, 7.575, 20.506], [5.186, 3.579, 13.434], [4.263, 9.428, 14.182], [1.957, 9.286, 17.961], [5.36, 9.378, 15.839], [7.319, 6.668, 20.181], [5.709, 7.851, 19.228], [0.44, 1.167, 19.329], [9.193, 6.649, 15.385], [0.194, 4.96, 14.586], [7.743, 5.237, 21.519], [4.381, 3.648, 16.128], [2.765, 5.153, 17.46], [3.044, 2.857, 12.321], [7.706, 0.403, 17.959], [2.364, 7.116, 18.496], [9.996, 9.18, 15.227], [3.522, 7.365, 13.609], [7.86, 6.736, 13.368], [9.147, 8.908, 21.944], [9.198, 7.765, 19.867], [5.569, 3.859, 21.83], [4.06, 1.505, 14.315], [9.311, 0.275, 16.735], [0.402, 3.642, 19.907], [5.391, 3.603, 18.66], [2.256, 2.548, 17.801]]}, "structure_after_r2SCAN": {"cell_angstrom": [10.5, 10.5, 31.0], "elements": "Si O O O O Si O Si O O O O O O O O Si O O O O Si Si O Si Si Si Si O O O O O O O O O Si O O O Si Si O O O Si O Si Si Si Si O O Si O O O O O O O Si Si O O Si Si O Si O O O O O O O Hf O O O O O O Hf Hf Hf Hf Hf Hf Hf O O Hf Hf Hf Hf Hf Hf Hf Hf Hf Hf O O O O O Hf O O O Hf O O Hf O O O O O O O O O O O O O Hf O O Hf O O O O O Hf O O O O O O O O In O O La In O La O O In In O La O In O La La La O In O O O O O O", "tags": "000001100110010111111111100010001000000110111110011101001001010011111110221112121112121112222121111112212212211121221112221222122211222211122112111111111111111111111111111111", "positions_angstrom": [[9.438, 1.567, 7.517], [3.667, 6.087, 7.677], [10.252, 8.343, 5.897], [7.912, 2.169, 7.67], [0.241, 3.894, 8.799], [1.048, 7.074, 11.499], [3.292, 5.506, 14.274], [0.986, 3.529, 7.425], [6.335, 0.138, 7.432], [7.092, 8.153, 15.086], [5.43, 1.591, 11.812], [3.45, 8.221, 9.2], [4.907, 9.695, 5.54], [1.301, 2.123, 10.804], [9.073, 8.654, 8.396], [0.396, 6.662, 12.926], [10.281, 7.122, 16.474], [5.825, 6.099, 14.585], [1.116, 5.742, 10.517], [5.77, 9.656, 10.443], [2.431, 7.801, 11.724], [6.204, 8.076, 10.736], [4.776, 4.828, 14.442], [10.379, 8.014, 10.762], [10.315, 5.035, 9.85], [6.342, 1.71, 7.787], [2.511, 9.424, 8.61], [1.383, 8.343, 6.1], [8.658, 10.167, 13.347], [2.467, 2.821, 7.548], [5.47, 8.047, 7.48], [5.261, 2.635, 6.971], [4.797, 7.897, 16.32], [9.355, 0.16, 6.737], [1.267, 4.969, 6.751], [10.402, 2.577, 6.661], [9.43, 6.233, 9.137], [3.481, 10.419, 5.952], [10.253, 1.352, 8.911], [1.762, 10.284, 9.725], [5.52, 6.935, 9.747], [2.72, 5.62, 6.43], [6.15, 7.094, 15.884], [9.432, 4.318, 11.028], [5.901, 1.676, 9.345], [6.009, 7.685, 12.268], [9.615, 3.755, 12.554], [7.583, 8.795, 6.152], [6.082, 9.27, 6.617], [1.83, 2.491, 12.276], [6.169, 0.745, 10.644], [9.209, 7.729, 9.689], [2.229, 6.995, 5.667], [7.724, 0.729, 11.009], [9.071, 9.065, 6.808], [2.196, 9.582, 5.382], [1.258, 6.502, 16.069], [1.453, 8.596, 7.706], [3.56, 4.339, 5.764], [7.846, 7.896, 10.57], [3.37, 10.364, 7.592], [10.186, 10.7, 11.325], [4.518, 7.212, 8.489], [3.714, 2.834, 6.451], [9.081, 2.23, 12.683], [1.178, 3.859, 15.84], [8.862, 0.687, 12.137], [4.69, 2.723, 12.685], [6.839, 6.318, 17.094], [0.607, 0.823, 10.162], [0.784, 3.656, 12.845], [3.457, 1.497, 5.521], [1.232, 10.823, 23.316], [4.736, 3.049, 23.524], [2.848, 6.804, 21.56], [1.386, 9.581, 19.663], [6.432, 1.778, 21.503], [8.235, 1.577, 24.905], [10.072, 1.695, 21.271], [8.231, 10.823, 23.318], [10.543, 8.383, 17.451], [5.173, 7.309, 20.366], [2.948, 1.588, 21.128], [6.483, 7.984, 25.336], [10.019, 3.198, 19.911], [4.734, 1.576, 24.904], [0.979, 2.389, 17.079], [8.239, 10.993, 21.189], [1.298, 5.597, 21.278], [2.983, 9.414, 23.801], [9.984, 4.168, 23.82], [9.982, 5.542, 25.29], [2.984, 2.727, 25.34], [5.15, 2.61, 17.211], [6.484, 9.414, 23.8], [1.217, 10.921, 21.173], [3.29, 0.612, 14.713], [6.569, 3.266, 20.129], [8.027, 4.568, 17.552], [4.565, 5.697, 21.21], [4.787, 11.017, 21.13], [8.232, 6.834, 24.915], [4.733, 6.834, 24.914], [6.51, 9.762, 21.488], [9.982, 7.983, 25.336], [6.482, 10.788, 25.268], [4.026, 4.813, 19.514], [2.981, 5.542, 25.289], [6.484, 4.166, 23.821], [2.358, 9.254, 14.727], [4.449, 9.915, 19.421], [4.59, 0.765, 16.427], [1.233, 6.833, 24.914], [7.137, 10.095, 17.114], [4.731, 5.574, 23.335], [1.234, 1.577, 24.904], [7.186, 2.626, 16.706], [4.919, 2.136, 19.406], [1.938, 0.833, 16.222], [1.232, 5.575, 23.334], [6.483, 5.542, 25.289], [8.234, 5.576, 23.334], [3.044, 9.716, 21.755], [1.234, 3.052, 23.525], [9.986, 10.786, 25.269], [2.982, 7.983, 25.334], [8.147, 2.06, 19.665], [4.733, 8.297, 23.519], [1.232, 8.297, 23.517], [9.984, 9.413, 23.801], [8.566, 10.124, 19.352], [10.013, 4.408, 21.662], [2.985, 4.166, 23.82], [9.984, 2.726, 25.342], [8.233, 8.297, 23.518], [8.235, 3.052, 23.526], [10.531, 6.947, 20.754], [8.351, 4.576, 19.591], [2.932, 3.102, 19.781], [6.486, 2.726, 25.343], [2.984, 10.789, 25.269], [2.965, 4.22, 21.706], [9.694, 3.264, 17.83], [4.728, 10.822, 23.316], [9.131, 4.797, 13.648], [9.357, 5.965, 17.041], [1.855, 1.266, 13.331], [3.207, 8.314, 20.24], [5.411, 4.147, 13.071], [4.806, 9.968, 13.923], [2.681, 9.418, 17.467], [6.189, 10.067, 15.384], [8.118, 7.472, 19.909], [6.493, 8.571, 18.917], [1.151, 1.914, 19.166], [9.702, 7.775, 15.105], [0.959, 5.248, 14.396], [8.515, 6.014, 21.217], [4.8, 4.14, 15.913], [3.06, 5.524, 17.262], [3.277, 3.143, 11.99], [8.373, 1.12, 17.685], [2.807, 7.438, 18.432], [10.566, 10.05, 14.845], [3.852, 7.861, 13.442], [8.324, 7.178, 13.303], [9.94, 9.693, 21.651], [9.983, 8.545, 19.556], [6.409, 4.679, 21.57], [4.382, 2.179, 14.151], [10.006, 1.031, 16.459], [1.249, 4.405, 19.6], [6.188, 4.086, 18.34], [3.05, 3.022, 17.697]]}, "run_times": ["melt and quench of 2 cells with the learned potential PET-MAD, 64 runs (174 atoms): 2,218 to 4,965 s each on 4 vCPUs (AMD EPYC, Intel Xeon).", "r²SCAN relaxation, 128 runs (174 atoms): 149 to 1,180 s each on 16 vCPUs (AMD EPYC, Intel Xeon).", "HSE06 single point, 4 runs (174 atoms): 470 to 795 s each on 16 vCPUs (AMD EPYC, Intel Xeon)."]}